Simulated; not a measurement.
{"formula": "Mg2C", "space_group": "Fm-3m", "property": "phonon spectrum", "method": {"name": "harmonic phonons by finite displacements in r²SCAN", "program": "The DFT code for the forces and phonopy 4.13 for the interpolation, with our own scripts for the force constants and sums", "known_error": "In our tests of r²SCAN on insulators without moments, the highest optical frequency at Γ, without any longitudinal shift, was typically 1.3% from the measured one (91 crystals) and the entropy at 298 K 1.2% (62), with nine in ten within about 6 and 4%, but one soft polar mode was 30% too low."}, "notes": ["The force constants are from frozen waves at 19 distinct wavevectors, on a superlattice that is at least 21 Å across.", "The LO–TO splitting is from Born charges and ε∞ found by perturbation theory with r²SCAN.", "The optical frequencies at Γ are without the shift of the longitudinal modes.", "The sums over the modes are given whether or not the crystal survives to each temperature, and leave out anharmonicity and thermal expansion.", "An instability between the calculated wavevectors could be missed, as could a weak one to a uniform strain.", "The Debye temperature is that of a Debye spectrum with the same mean frequency, and can lie far from the usual one, which rests on the sound waves.", "The dispersion's lines are in the reciprocal axes of the conventional cell, and run from Γ up to the wave that doubles the primitive cell. A point with * is interpolated, which is least sure for the lowest branches, and can make a real mode imaginary. At ζ = 0 the longitudinal modes have their shift for that direction.", "The remaining notes are on the crystal's structure and ground state.", "The gap in r²SCAN is typically 20 to 30% too narrow, by our tests."], "structure": {"cell": {"a": 5.422}, "sites": [["Mg", "8c", 0.25, 0.25, 0.25], ["C", "4a", 0, 0, 0]], "relaxed_in": "r²SCAN", "starting_structure": "a calculated one from the Materials Cloud three-dimensional crystals database, as copied in the data set Massive Atomic Diversity"}, "values": {"has_imaginary_modes": false, "highest_frequency_cm-1": 580, "optical_frequencies_at_gamma_cm-1": [381, 381, 381, 415, 415, 415], "highest_longitudinal_frequency_at_gamma_cm-1": 580, "frequencies_at_zone_boundary_cm-1": {"X": [78, 139, 139, 400, 400, 434, 434, 494, 504], "L": [273, 273, 299, 307, 307, 379, 407, 407, 518]}, "dispersion_cm-1": {"(ζ, 0, 0)": {"ζ = 0": [0, 0, 0, 381, 381, 381, 415, 415, 580], "ζ = 1/4": [69, 69, 164, 354, 383, 383, 420, 420, 579], "ζ = 1/2": [113, 113, 275, 310, 389, 389, 428, 428, 568], "ζ = 3/4": [134, 134, 163, 397, 397, 423, 433, 433, 545], "ζ = 1": [78, 139, 139, 400, 400, 434, 434, 494, 504]}, "(ζ, ζ, 0)": {"ζ = 0": [0, 0, 0, 381, 381, 381, 415, 415, 580], "ζ = 1/4": [92, 164, 185, 354, 357, 389, 412, 428, 569], "ζ = 1/2": [121, 282, 291, 299, 316, 410, 417, 461, 531], "ζ = 3/4": [98, 192, 198, 378, 382, 423, 464, 478, 493], "ζ = 1": [78, 139, 139, 400, 400, 434, 434, 494, 504]}, "(ζ, ζ, ζ)": {"ζ = 0": [0, 0, 0, 381, 381, 381, 415, 415, 580], "ζ = 1/8*": [90, 90, 110, 375, 375, 378, 416, 416, 578], "ζ = 1/4": [169, 169, 209, 358, 358, 372, 414, 414, 559], "ζ = 3/8*": [235, 235, 277, 332, 332, 371, 411, 411, 532], "ζ = 1/2": [273, 273, 299, 307, 307, 379, 407, 407, 518]}}, "density_of_states": {"bin_width_cm-1": 40, "percent_of_modes": [0, 0, 3, 9, 6, 6, 6, 6, 8, 14, 20, 9, 6, 5, 1]}, "mean_frequency_cm-1": 344, "mean_frequency_by_element_cm-1": {"Mg": 293, "C": 447}, "debye_temperature_of_the_mean_frequency_K": 660, "widest_gap_cm-1": 0, "zero_point_energy_meV_per_atom": 64.0, "vibrational_free_energy_meV_per_atom": {"50 K": 64, "100 K": 63, "200 K": 56, "298 K": 42, "600 K": -38, "1000 K": -201}, "vibrational_entropy_J_per_K_mol_atoms": {"50 K": 0.5, "100 K": 3.0, "200 K": 10.4, "298 K": 17.4, "600 K": 32.7, "1000 K": 45.0}, "isochoric_heat_capacity_J_per_K_mol_atoms": {"50 K": 1.6, "100 K": 6.3, "200 K": 15.3, "298 K": 19.6, "600 K": 23.4, "1000 K": 24.4}, "isochoric_specific_heat_at_298_K_J_per_g_K": 0.971, "mean_on_site_force_constant_N_per_m": {"Mg": 141, "C": 145}, "rms_displacement_along_one_axis_at_298_K_Å": {"Mg": 0.084, "C": 0.072}, "rms_displacement_along_one_axis_at_0_K_Å": {"Mg": 0.054, "C": 0.058}}, "ground_state": {"method": "r²SCAN", "program": "dft", "energy_above_hull_meV_per_atom": 161, "magnetic_order": "none"}, "notes_on_the_results": {"notes": ["The zone's boundary is listed only where a wave doubles the cell. The softest mode there has 100% of its kinetic energy on Mg, and moves the atoms mostly along the wavevector. Mg moves furthest.", "The spectrum has no gap wider than 6 cm⁻¹."]}, "run_times": {"this_property": ["r²SCAN single point, 15 runs: from 4 s (3 atoms, 8×8×8 k-mesh) to 18 s (12 atoms, 128 k-points) on 4 vCPUs (AMD EPYC), summing to 3.4 min.", "r²SCAN single point, 26 runs (24 atoms, 64 k-points): 7 to 13 s each on 16 vCPUs, summing to 4.3 min.", "r²SCAN DFPT permittivity and Born charges with their ground state (3 atoms, 7×7×7 k-mesh, further k-points of its own for the field's response): 6 s on 4 vCPUs (Intel Xeon 6975P-C).", "phonopy, phonon spectrum and thermal properties from given force constants (3 atoms): 3 s on 4 vCPUs (AMD EPYC).", "phonopy, phonon density of states from given force constants (3 atoms): 8 s on 4 vCPUs (AMD EPYC).", "phonopy, phonon dispersion from given force constants (3 atoms): 2 s on 4 vCPUs (AMD EPYC).", "Together these used 84 vCPU-minutes."]}}